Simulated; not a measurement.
{"formula": "Sc2O3", "space_group": "C2/m", "property": "point defect", "of": {"defect": "Ho on Sc's site", "site": ["Sc", "4i", 0.1358, 0, 0.4867]}, "method": {"name": "HSE06 supercell at one k-point, with the atoms held where r²SCAN left them after a search in PBEsol, and corrected for its size, with the 4f electrons of Ho held in the core, as many as Ho³⁺ has", "program": "VASP 6.6.1, with our DFT code for the band gap and the permittivities, and pydefect 0.10.1 for the correction", "known_error": "This sort of defect wasn't checked systematically, but donors' levels deeper than 0.1 eV were 0.3 eV from measured ones on average, and anion vacancies' 0.5 eV; any level at which the 4f shell of Ho gains or loses an electron is missing, and so is any charge that needs one."}, "notes": ["An electron that might trap itself beside it wasn't sought. This Ho has no valence electron left to give once the defect's charge is 0, so at +2 the further holes are on the host's atoms. Only the nearest neighbours are listed, so longer bonds may be left out.", "The remaining notes are on the crystal's structure and ground state.", "The gap in r²SCAN is typically 20 to 30% too narrow, by our tests."], "caution": "Some of these results are doubtful; see the notes after them.", "structure": {"cell": {"a": 13.244, "b": 3.192, "c": 7.995, "beta": 100.61}, "sites": [["Sc", "4i", 0.1358, 0, 0.4867], ["Sc", "4i", 0.1917, 0, 0.1365], ["Sc", "4i", 0.4689, 0, 0.184], ["O", "2a", 0, 0, 0], ["O", "4i", 0.033, 0, 0.6586], ["O", "4i", 0.2907, 0, 0.3785], ["O", "4i", 0.3263, 0, 0.0349], ["O", "4i", 0.3741, 0, 0.7206]], "relaxed_in": "r²SCAN", "starting_structure": "a calculated one from the Open Quantum Materials Database"}, "values": {"host_band_gap_eV": 5.23, "stable_charges": null, "transition_levels": [{"charges": "+2/+1", "above_valence_band_eV": null, "below_conduction_band_eV": null}, {"charges": "+1/0", "above_valence_band_eV": null, "below_conduction_band_eV": null}]}, "ground_state": {"method": "r²SCAN", "program": "our DFT code", "energy_above_hull_meV_per_atom": 66, "magnetic_order": "none"}, "notes_on_the_results": {"notes": ["Charges from +2 to −2 were calculated, in a supercell of 75 atoms whose images lie 9.5 Å apart. There, at one mean-value k-point, away from Γ, VASP relaxed 19 defect structures with PBEsol, and then, with r²SCAN, the best at each charge that the defect held. A relaxation stops, often at its first step in the second functional, once it is predicted to gain under 4 meV more in the first or 8 meV in the second, and that gain is counted. One that runs out of steps may have up to 50 meV left. The size correction (after Kumagai and Oba) uses a static permittivity of 22 to 26 by axis. Of three sites it is on the one that is lowest at a charge of 0, by 0.13 and 0.39 eV in PBEsol. Its other charges were started only there, and on another site its levels may differ.", "VASP then ran HSE06 on three of the defect's structures and on the perfect cell, with the atoms held. Those are the states that were stable in r²SCAN or might become so, and the hybrid hasn't tested any other charge. The valence-band top is the perfect cell's highest level, moved by r²SCAN's step from its k-point to the true top, and the gap of 5.2 eV is HSE06's by our DFT code.", "The study in r²SCAN has these doubts. A hole traps itself beside it by 0.48 eV, and in the perfect crystal by 0.45 eV, so the defect hardly binds it, and the energy and levels at a charge of +1 aren't counted. The hybrid ran only on its structures, so a level beside a charge of +1 isn't settled here either.", "As the Fermi level rises through the gap, the defect's charge seems to go from +2 to +1, then 0. (+2/+1) isn't settled, and came out 0.20 eV above the valence-band top and 5.03 eV below the conduction-band bottom. (+1/0) isn't settled, and came out 0.32 eV above the valence-band top and 4.91 eV below the conduction-band bottom. No negative state was found to be stable in the gap.", "Counting from the valence-band top, the study from r²SCAN's energies, in the same gap, has (+1/0) at 0.48 eV. That study's energy at a charge of +1 isn't plain r²SCAN's, whose self-interaction tends to spread a carrier. The trapped hole's energy is taken from its orbital, as calculated in the same structure without that carrier. Not all of that study's levels are settled.", "At a charge of 0, it has 7 O at 2.18 to 2.42 Å, where Sc had 7 O at 2.07 to 2.37 Å. At a charge of +1, with one unpaired electron and 64% of the atoms' spin on one O, it has 7 O at 2.17 to 2.43 Å, where Sc had 7 O at 2.07 to 2.37 Å. At a charge of +2, it has 7 O at 2.11 to 2.31 Å, where Sc had 7 O at 2.07 to 2.37 Å, and lies 0.3 Å off the site, and one O atom has moved 1.2 Å off its site, and two O have formed a bond of 1.51 Å.", "At a charge of +2, HSE06 leaves a force of 1.0 eV/Å, net of any in the perfect cell, on an atom, so that state might gain up to some tenths of an eV by relaxing. With self-interaction taken out, the study in r²SCAN traps a hole 0.48 eV from the valence-band top, at a charge of +1. Methods can differ by half an eV or more on such a carrier, even on one structure.", "The 4f electrons of Ho are held in the core, so any band edge, level or trapping that they would bring is left out. That near the valence-band top, and at so high a charge, (+2/+1) may not lie in the gap at all, given the error of the correction for the cell's size.", "HSE06 often makes so wide a gap too narrow, by a few tenths of an eV or, in the widest, by over 2 eV, so levels may lie further from one edge or both than is given, and one just inside the true gap may be missed.", "The remaining notes are on the crystal's structure and ground state.", "The crystal lies 66 meV per atom above another structure of this formula, a measured one (COD 4501808) in space group Ia-3."]}, "run_times": {"this_property": ["Our DFT code, r²SCAN single point (15 atoms, 60 k-points): 5 s on 4 vCPUs (Intel Xeon 6975P-C).", "Our DFT code, HSE06 single point with band energies (15 atoms, 36 k-points, bands at 4 k-points): 59 s on 16 vCPUs (AMD EPYC).", "Our DFT code, r²SCAN single point with band energies (15 atoms, 144 k-points, bands at 4 k-points): 13 s on 4 vCPUs (Intel Xeon 6975P-C).", "Our DFT code, r²SCAN DFPT Γ-point phonons, permittivity and Born charges with their ground state (15 atoms, 60 k-points, further k-points of its own for the field's response): 23 s on 16 vCPUs (AMD EPYC).", "pydefect, finite-size charge corrections, 23 runs: 2 to 4 s each on 4 vCPUs, summing to 58 s.", "Its runs, timed or not, include those on the perfect crystal, and the semilocal search for the defect's structures."]}}